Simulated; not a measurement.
{"title": "Mg(C₅H₅)₂(g) → MgC₅H₅* + C₅H₅*, at two bonded surface atoms (bare Al and bare N) on AlN(10-10)", "sort": "dissociative adsorption", "process": "epitaxy on AlN from the vapour, or its doping, pretreatment or contamination", "equation": "Mg(C₅H₅)₂(g) → MgC₅H₅* + C₅H₅*", "surface": "AlN(10-10): the unreconstructed m-plane. It is clean. The site is two bonded surface atoms (Al and N), which are bare. In the equation, * marks a group on the surface.", "molecules": ["magnesocene"], "series": [{"series": "dissociative adsorption, as the reaction changes (crystal: AlN; face: (10-10); cover of the other sites: none; at two bonded surface atoms (bare Al and bare N))", "what_changes": "the reaction", "here": "Mg(C₅H₅)₂(g) → MgC₅H₅* + C₅H₅*"}, {"series": "dissociative adsorption, as the crystal changes (reaction: Mg(C₅H₅)₂(g) → MgC₅H₅* + C₅H₅*; face: (10-10); cover of the other sites: none; site: two bonded surface atoms)", "what_changes": "the crystal", "here": "AlN, at two bonded surface atoms (bare Al and bare N)"}, {"series": "dissociative adsorption, as the face changes (reaction: Mg(C₅H₅)₂(g) → MgC₅H₅* + C₅H₅*; crystal: AlN; cover of the other sites: none; at two bonded surface atoms (bare Al and bare N))", "what_changes": "the face", "here": "(10-10)"}, {"series": "dissociative adsorption, as the site changes (reaction: Mg(C₅H₅)₂(g) → MgC₅H₅* + C₅H₅*; crystal: AlN; face: (10-10); cover of the other sites: none)", "what_changes": "the site", "here": "at two bonded surface atoms (bare Al and bare N)"}], "method": {"slab": "The slab has 6 atomic layers, and was built at the bulk's r²SCAN+rVV10 lattice constants. Its lowest two layers are held, as is the underside's ending of H. The top's reconstruction and cover were chosen, and weren't tested against others. For this record DFT relaxed all but the 48 held atoms of the slab's 112 (Al₄₈N₄₈H₁₆), in a periodic cell of 12.42 by 9.95 Å at 90° (1.23 nm²) that is 25 Å high.", "dft": "Plane-wave PAW DFT in our DFT code, with a cutoff of 510 eV (around which the plane waves fade out), a 2×2 mesh of k-points shifted from Γ by 0.5 and 0.5 of a step, Gaussian smearing of 0.02 eV and a dipole correction. Each gas is one molecule in a box, at the same cutoff. Structures were converged on r²SCAN+rVV10's own forces, to 0.03 eV/Å unless a doubt says otherwise, by our optimiser, in which a learned potential only chooses the next point. Each energy is then a single point with a search for lower electronic states, magnetic ones included. The values in HSE06-D3(BJ), rev-vdW-DF2, RPBE and ωB97M-V are such single points on r²SCAN+rVV10's structures, and not those methods' own minima or saddles. RPBE has no dispersion term, so can put a state that dispersion binds, as it does a large adsorbed molecule, far too high.", "search": "Paths were searched with the potential PET-MAD (PET-MAD-S 1.6, learned from r²SCAN without spin), with D3(BJ) added. From 2 choices of reacting atoms it relaxed 80 poses with the bonds half made, tried to climb from 16 of them to saddles, and drove the bonds from 26 other starts, and found 13 paths, repeats included. The choices were of these sorts: MgC₅H₅ goes to the Al atom and C₅H₅ to the N atom; MgC₅H₅ goes to the N atom and C₅H₅ to the Al atom. 2 of the lowest paths were then tried in DFT. The record gives one that runs downhill from the gas if there is one, and otherwise the lowest, preferring those without side reactions. A lower path, or another reaction altogether, may exist. Any barrier between the gas and the path's start wasn't searched for in DFT.", "warnings": "The optimiser's points go through the program's interface for dynamics, which can warn of a trajectory's energy whenever the search jumps to an unrelated structure. A real change of electronic state at a given structure shows against its single point, and is then listed as a doubt."}, "known_errors": ["This sort of step missed our check against measurements. Against 3 measured activation energies of hydrides' and HCl's sticking on Si(001) and Ge(001), with zero-point terms added and the lowest of our mechanisms for each, r²SCAN+rVV10 was off by 0.33 eV on average (98% of their mean size), and too low in each. On the same structures the error was 0.26 eV (77%) in HSE06-D3(BJ), 0.21 eV (62%) in rev-vdW-DF2, 0.19 eV (57%) in RPBE. An apparent activation energy of sticking is only a rough measure of the saddle's energy from the gas.", "In 94 random steps of this kind, a second search with two to four times the tries found a path more than 0.1 eV lower, or one with no barrier, in 6, where barriers averaged 1.0 eV. Six slower ones hadn't ended, and neither search can find a mechanism that wasn't among its routes.", "On our structures, mostly of non-metals, VASP's single points repeated 133 of r²SCAN+rVV10's barriers to 0.008 eV on average (1% of their mean size), and 159 reaction energies to 0.012 eV (1%). A finer k-mesh moved such values by under 0.01 eV on average (under 1%), and by 0.17 eV at most.", "Energies are electronic ones, extrapolated to no smearing, with no zero-point, thermal or entropy terms and no spin–orbit coupling. They hold for this slab and coverage, and the slab's size wasn't varied for this case."], "doubts": ["Some of these results are doubtful; see the notes after them."], "reacting_bonds": {"site_and_mechanism": "MgC₅H₅ goes to the N atom and C₅H₅ to the Al atom", "bonds_to_form": ["Mg113–N6", "C114–Al2"], "bonds_to_break": ["Mg113–C114", "Mg113–C115", "Mg113–C116", "Mg113–C117", "Mg113–C118"]}, "outcome": "No stable product was found. The atoms were dragged into the product's bonding, and fell out of it when they were let go.", "values": [{"quantity": "barrier", "definition": "No saddle was found, in r²SCAN+rVV10. The other methods didn't test that.", "eV": null}, {"quantity": "adsorption energy", "definition": "The energy of the path's start less that of the reactants apart. It's negative where the gas binds, before it reacts. In that state a ligand has slipped on its centre (Mg113–C124, Mg113–C125 and Mg113–C128 parted). Only places near the reacting sites were searched.", "eV": {"r²SCAN+rVV10": -3.51, "HSE06-D3(BJ)": -3.94, "rev-vdW-DF2": -3.23, "RPBE": -1.4, "ωB97M-V": -3.6}, "agreement": "The slab's 4 methods with dispersion agree on the sign, and span 0.71 eV, or 20% of r²SCAN+rVV10's value. RPBE, without dispersion, has the same sign as r²SCAN+rVV10."}], "states": {"about": "All of these are r²SCAN+rVV10's, unless a key names another method. An atom's number is its place in the cell, and a bonded neighbour is any atom within about 1.3 times the sum of the covalent radii, which at a saddle can be a mere contact. Energies count from the surface before the step, with any arriving gas far away. A slab's gap and edges are those of the whole thin slab at its k-points, surface states and underside included, so they aren't the material's own. Those points omit Γ, so they can overstate even the slab's gap, and serve only to compare states. Where a molecule has no bound empty level, its LUMO is a state of its box. The dipole is the whole cell's, and is positive where its positive end is on top.", "in_order": [{"state": "the surface before the step", "is": "a minimum", "bonded_neighbours_Å": {"Al2": "N6 1.76, N22 1.84, N23 1.84", "N6": "Al2 1.76, Al26 1.83, Al27 1.83"}, "bader_charges_e": {"Al2": 2.43, "N6": -2.42}, "gap_eV": {"r²SCAN+rVV10": 3.45, "HSE06-D3(BJ)": 4.18}, "band_edges_from_the_vacuum_eV": {"r²SCAN+rVV10": {"highest_filled": -5.82, "lowest_empty": -2.37}, "HSE06-D3(BJ)": {"highest_filled": -6.3, "lowest_empty": -2.12}}, "dipole_e_Å": 0.98}, {"state": "the arriving gas", "is": "a molecule of MgC₁₀H₁₀", "lengths_Å": {"Mg113–C114": 2.32, "Mg113–C115": 2.32, "Mg113–C116": 2.32, "Mg113–C117": 2.32, "Mg113–C118": 2.32}, "bonded_neighbours_Å": {"Mg113": "10 C at 2.32 to 2.32", "C114": "H119 1.08, C118 1.42, C115 1.42, Mg113 2.32", "C115": "H120 1.08, C116 1.42, C114 1.42, Mg113 2.32", "C116": "H121 1.08, C115 1.42, C117 1.42, Mg113 2.32", "C117": "H122 1.08, C118 1.42, C116 1.42, Mg113 2.32", "C118": "H123 1.08, C114 1.42, C117 1.42, Mg113 2.32"}, "bader_charges_e": {"Mg113": 1.71, "C114": -0.2, "C115": -0.2, "C116": -0.2, "C117": -0.2, "C118": -0.2}, "homo_lumo_gap_eV": {"r²SCAN+rVV10": 5.24, "HSE06-D3(BJ)": 5.37}}, {"state": "the path's start", "is": "a minimum", "energy_eV": -3.51, "lengths_Å": {"Mg113–N6": 2.12, "C114–Al2": 2.34, "Mg113–C114": 2.67, "Mg113–C115": 2.66, "Mg113–C116": 2.56, "Mg113–C117": 2.49, "Mg113–C118": 2.58}, "bonded_neighbours_Å": {"Al2": "N6 1.83, N22 1.84, N23 1.85, C114 2.34", "N6": "Al2 1.83, Al26 1.87, Al27 1.89, Mg113 2.12", "Mg113": "N6 2.12, N5 2.12, C126 2.37, C127 2.38, C117 2.49, C116 2.56, C118 2.58, C115 2.66, C114 2.67", "C114": "H119 1.11, C118 1.41, C115 1.45, Al2 2.34, Mg113 2.67", "C115": "H120 1.11, C116 1.41, C114 1.45, Al1 2.36, Mg113 2.66", "C116": "H121 1.08, C115 1.41, C117 1.41, Mg113 2.56", "C117": "H122 1.08, C118 1.41, C116 1.41, Mg113 2.49", "C118": "H123 1.08, C117 1.41, C114 1.41, Mg113 2.58"}, "bader_charges_e": {"Al2": 2.47, "N6": -2.47, "Mg113": 1.71, "C114": -0.44, "C115": -0.42, "C116": -0.13, "C117": -0.16, "C118": -0.12, "sum over the atoms from the gas": -0.05}, "gap_eV": {"r²SCAN+rVV10": 2.94, "HSE06-D3(BJ)": 3.78}, "dipole_e_Å": 1.51, "other_bonds_since_the_reactants": "Al1–C115, N5–Mg113, Al9–C125 and Al10–C128 formed, and Mg113–C124, Mg113–C125 and Mg113–C128 parted"}, {"state": "the path's end", "is": "no minimum, but the point to which the atoms were dragged", "energy_eV": -3.37, "lengths_Å": {"Mg113–N6": 2.08, "C114–Al2": 2.27, "Mg113–C114": 2.98, "Mg113–C115": 2.96, "Mg113–C116": 2.84, "Mg113–C117": 2.75, "Mg113–C118": 2.88}, "other_bonds_since_the_reactants": "Al1–C115, N5–Mg113, Al9–C125 and Al10–C128 formed, and Mg113–C124, Mg113–C125 and Mg113–C128 parted"}]}, "structures": {"about": "Positions in Å of the reacting groups and the atoms that hold them, with the vacuum along +z. The slab is periodic in its plane, so two bonded atoms may be printed a cell apart. The minima and saddles are r²SCAN+rVV10's.", "the path's start": "Al1 1.60 2.49 13.60; Al2 4.61 2.48 13.61; N5 1.65 4.31 13.79; N6 4.56 4.31 13.79; Al9 1.60 7.58 13.71; Al10 4.61 7.58 13.72; N22 3.10 1.85 12.76; N23 6.20 1.87 12.89; Al26 3.10 4.95 12.80; Al27 6.16 4.92 13.01; Mg113 3.10 4.28 15.33; C114 3.85 1.74 15.69; C115 2.39 1.74 15.70; C116 1.99 2.51 16.81; C117 3.14 2.99 17.46; C118 4.28 2.50 16.79; H119 4.42 0.93 15.18; H120 1.80 0.95 15.20; H121 0.96 2.70 17.10; H122 3.15 3.63 18.34; H123 5.31 2.68 17.07; C124 3.10 8.13 15.88; C125 1.96 7.34 16.11; C126 2.42 6.11 16.67; C127 3.82 6.11 16.66; C128 4.26 7.35 16.09; H129 3.10 9.15 15.55; H130 0.95 7.73 16.20; H131 1.78 5.35 17.09; H132 4.48 5.36 17.07; H133 5.26 7.75 16.18"}, "notes_on_the_results": {"doubts": ["In the path's start the molecule comes within 2.2 Å of its periodic image, so the values are those of a crowded layer.", "The path starts where Mg113–C124, Mg113–C125 and Mg113–C128 parted already. No path up to there was converged, so a higher saddle may come first."]}, "run_times": ["relaxations with the learned potential PET-MAD and D3(BJ) (112 atoms): 51 s on 8 vCPUs (AMD EPYC).", "search for the step's paths with the learned potential PET-MAD and D3(BJ) (133 atoms): 4,821 s on 16 vCPUs (Intel Xeon).", "r²SCAN+rVV10 relaxation in our DFT code, with the learned potential PET-MAD choosing the steps, 3 runs (112 to 133 atoms): 81 to 109 s each on 16 vCPUs (AMD EPYC).", "r²SCAN+rVV10 single point in our DFT code, with a search for lower electronic states, 5 runs (112 to 133 atoms): 109 to 182 s each on 16 vCPUs (AMD EPYC, Intel Xeon).", "r²SCAN+rVV10 relaxation of a molecule in our DFT code, with the learned potential PET-MAD choosing the steps (21 atoms): 46 s on 8 vCPUs (AMD EPYC).", "r²SCAN+rVV10 single point of a molecule in our DFT code, with a search for lower electronic states (21 atoms): 45 s on 8 vCPUs (AMD EPYC).", "r²SCAN+rVV10 search for saddles and their ends in our DFT code, with the learned potential PET-MAD choosing the steps (133 atoms): 1,524 s on 16 vCPUs (Intel Xeon).", "rev-vdW-DF2 single point of a molecule in our DFT code, with a search for lower electronic states (21 atoms): 21 s on 8 vCPUs (AMD EPYC).", "RPBE single point of a molecule in our DFT code, with a search for lower electronic states (21 atoms): 12 s on 8 vCPUs (AMD EPYC).", "HSE06-D3(BJ) single point of a molecule in our DFT code, with a search for lower electronic states (21 atoms): 11 s on one H200.", "ωB97M-V single point of a molecule in our DFT code, with a search for lower electronic states (21 atoms): 17 s on one H200.", "rev-vdW-DF2 single point in our DFT code, with a search for lower electronic states, 2 runs (112 to 133 atoms): 75 to 79 s each on 16 vCPUs (AMD EPYC).", "RPBE single point in our DFT code, with a search for lower electronic states, 2 runs (112 to 133 atoms): 56 to 64 s each on 16 vCPUs (AMD EPYC).", "HSE06-D3(BJ) single point in our DFT code, with a search for lower electronic states, 2 runs (112 to 133 atoms): 18 to 20 s each on one H200.", "ωB97M-V single point in our DFT code, with a search for lower electronic states, 2 runs (112 to 133 atoms): 44 to 53 s each on one H200.", "r²SCAN+rVV10 force constants by finite differences in our DFT code (21 atoms): 207 s on 8 vCPUs (AMD EPYC).", "r²SCAN+rVV10 force constants by finite differences in our DFT code, 2 runs (112 to 133 atoms): 480 to 1,340 s each on 16 vCPUs (AMD EPYC).", "search for the lowest product with the learned potential PET-MAD and D3(BJ) (133 atoms): 369 s on 16 vCPUs (AMD EPYC)."]}